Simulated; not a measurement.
{"formula": "Ga3AsS3", "space_group": "Cm", "property": "piezoelectric response", "method": {"name": "r²SCAN, from the Berry phases and stresses of strained cells, the Born charges and the vibrations at Γ, at 0 K", "program": "dft", "known_error": "In our tests of r²SCAN on three crystals like wurtzite, d₃₃ was 2 to 20% from the measured one, and a soft crystal's coefficients, or those whose electrons' and atoms' parts largely cancel, can be much further off."}, "notes": ["The coefficients are the independent ones of one domain, in Voigt's notation, with x along a and y in the plane of a and b. e is for a held strain, and d for a free crystal. Both change sign in the inverted crystal.", "The remaining notes are on the crystal's structure and ground state.", "The gap in r²SCAN is typically 20 to 30% too narrow, by our tests."], "structure": {"cell": {"a": 12.757, "b": 3.783, "c": 6.638, "beta": 99.28}, "sites": [["Ga", "2a", 0, 0, 0], ["Ga", "2a", 0.2238, 0, 0.7624], ["Ga", "2a", 0.4926, 0, 0.4969], ["As", "2a", 0.418, 0, 0.8096], ["S", "2a", 0.1756, 0, 0.0666], ["S", "2a", 0.6749, 0, 0.5527], ["S", "2a", 0.9311, 0, 0.3077]], "relaxed_in": "r²SCAN", "starting_structure": "a calculated one, made by putting other elements into a structure from the Materials Project or the Crystallography Open Database and relaxing it with the learned potential PET-OMat"}, "values": {"largest_longitudinal_e_C_per_m2": 0.33, "largest_longitudinal_d_pC_per_N": 5.1, "largest_shear_d_pC_per_N": 11.0, "size_of_hydrostatic_d_pC_per_N": 1.8, "largest_longitudinal_g_mV_m_per_N": 51.6, "largest_thickness_coupling_k2_percent": 1.2, "largest_shear_thickness_coupling_k2_percent": 2.4, "largest_clamped_film_e31f_C_per_m2": 0.26, "largest_harvesting_figure_GPa": 0.68, "e_C_per_m2": {"e11": 0.05, "e12": 0.14, "e13": 0.0, "e15": 0.07, "e24": 0.26, "e26": 0.19, "e31": 0.02, "e32": 0.15, "e33": -0.03, "e35": -0.02}, "d_pC_per_N": {"d11": 0.5, "d12": 1.0, "d13": 0.1, "d15": 3.6, "d24": 6.8, "d26": 8.6, "d31": 0.3, "d32": 1.6, "d33": -1.2, "d35": -1.8}, "elastic_constants_GPa": {"C11": 94.3, "C12": 10.8, "C13": 19.7, "C22": 116, "C23": 27.1, "C33": 88.0, "C44": 33.5, "C55": 20.4, "C66": 18.7, "C15": -2.5, "C25": 2.6, "C35": -13.3, "C46": 3.7}}, "ground_state": {"method": "r²SCAN", "program": "dft", "energy_above_hull_meV_per_atom": 22, "magnetic_order": "none"}, "notes_on_the_results": {"notes": ["The longitudinal e is largest in size along (x, y, z) = (0.41, 0.80, 0.43), at +0.33 C/m². Of that, +0.70 comes from the electrons with the atoms held, and −0.37 from the atoms' shifts, to which the vibration at 262 cm⁻¹ (37% S, 36% Ga and 27% As, by kinetic energy) gives −0.36.", "A plate's most nearly longitudinal thickness vibration has a coupling k² of up to 1.2%, with the plate's normal along (x, y, z) = (0.59, 0.68, 0.44). Along it, the static permittivity with the cell held is 10.4, and the stiffness against stretching is 81 GPa. A shear thickness vibration's k² is up to 2.4%, with the normal along b. Its motion is along (x, y, z) = (0.25, 0.00, 0.97), with an e of 0.30 C/m² in size and a stiffness at zero field of 34.3 GPa. The static permittivity along that normal is 12.2.", "In a film that its substrate holds in the plane, the transverse coefficient e₃₁,f, which is the charge on its faces for a stretch in the plane, is up to 0.26 C/m² in size, with the film's normal along (x, y, z) = (0.29, 0.79, 0.53). With that normal, e₃₁,f is −0.26 C/m² for a stretch along (x, y, z) = (0.44, −0.61, 0.66), against −0.09 for one across that. Of the −0.26, −0.55 comes from the electrons with the atoms held, and +0.29 from the atoms' shifts, to which the vibration at 262 cm⁻¹ (37% S, 36% Ga and 27% As, by kinetic energy) gives +0.42. The harvesting figure e₃₁,f²/ε is up to 0.68 GPa, with the normal along (x, y, z) = (0.30, 0.78, 0.55), where the film's relative permittivity is 11.0.", "In size, the largest longitudinal d is 5.1 pC/N, along (x, y, z) = (0.49, 0.80, 0.35). The largest voltage coefficient g of a plate with electrodes on its faces, which is d over the free crystal's permittivity, both along its normal, is 51.6 mV m/N, along (x, y, z) = (0.54, 0.76, 0.37). The largest shear coefficient of any cut is 11.0 pC/N in size, with the field along b, and the shear in a plane that contains the field. The hydrostatic coefficient, which is the polarisation that an equal pressure on all sides gives, is 1.8 pC/N in size."]}, "run_times": {"this_property": ["r²SCAN DFPT Γ-point phonons, permittivity and Born charges with their ground state (7 atoms, 128 k-points, 432-point k-mesh for the density and further k-points of its own for the field's response): 67 s on 16 vCPUs (AMD EPYC).", "r²SCAN single point with Berry-phase polarisation, 5 runs (7 atoms, 405 k-points): 26 to 37 s each on 4 vCPUs (AMD EPYC), summing to 2.8 min.", "r²SCAN single point with Berry-phase polarisation, 4 runs (7 atoms, 405 k-points): 14 to 26 s each on 16 vCPUs (AMD EPYC), summing to 70 s.", "Together these used 48 vCPU-minutes."]}}